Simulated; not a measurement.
{"material": "amorphous Ga₀.₈Mg₀.₂O₁.₄ on GaN", "family": "amorphous insulators on GaN and silicon carbide", "design": {"channel": "GaN", "host": "Ga", "guest": "Mg", "share": 0.2, "nitrogen": 0}, "what": "one periodic stack of amorphous Ga₀.₈Mg₀.₂O₁.₄ and GaN(0001), with two interfaces", "formula": "Ga164Mg11H18N120O86", "method": "Quenched from the melt with the learned potential PET-MAD, and partly relaxed in r²SCAN with the channel's inner planes held. The barriers use this stack's line-up, HSE06 edges for the channel, and dielectric-dependent PBE0 edges for the vibrating glass. The channel is two mirrored halves, whose backs are capped with hydrogen and face each other across a gap.", "check_against_measurements": {"summary": "Barriers for holes were compared with 18 photoemission values from three groups, mostly of simple oxides on GaN. A change of insulator within one group's values was 0.63 eV off, against 1.03 eV for predicting no change, but among the metal oxides alone it was hardly better than predicting no change. Barriers for electrons failed the same check (1.6 eV off, no better than no change), and oxynitrides, the interface's own dipole and the other properties are unchecked.", "properties": {"barrier for holes": {"bar": "missed, with an error in a change of 0.63 eV, where 0.5 was allowed and predicting no change gives 1.03", "least_change_taken_as_resolved": "0.65 eV"}}, "failed": {"barrier for electrons": "an error in a change of 1.63 eV, against a bar of 0.50 and 1.60 for predicting no change"}}, "known_limit": "Against 12 measured cases on GaN and SiC, ten of this method's conduction edges were within about 0.8 eV, as often high as low. MgO's was about 3 eV too low, and that of an oxide of Al and Ti 1.5 eV too high. So a change in the barrier for electrons between insulators was no better than predicting none.", "caveats": ["By our own rule, a cell is partly crystallised if its cations' strongest Bragg peak is over half a perfect crystal's. Glassy ones have 0.15 to 0.4 of it, and some lie between.", "The hybrid's gaps of these glasses can miss those of real films by about 2 eV either way. Silica's is 9.9 eV against a measured 8.9 (Afanas'ev and Stesmans, 2000), and MgO's barriers on GaN are 2.3 eV for holes and 0.1 for electrons, against a measured 1.2 and 2.8 (Supardan and colleagues, 2019)."], "against_photoemission": "This very pair wasn't compared. In the check's Ga₂O₃ on GaN, the insulator's conduction edge over the channel's valence edge is 0.38 eV below one group's measured value, and the barrier for holes is within 0.1 eV of one group's measured value. This design may miss by another amount.", "quench_ps": 14.1, "partly_crystallised": false, "strongest_bragg_peak_of_the_cations": 0.184, "barriers_ev": {"electrons": 0.089, "holes": 1.658}, "r2scan_gap_at_one_k_point_ev": 2.413, "largest_force_left_ev_angstrom": 0.08, "structure_from_learned_potential": {"lattice_angstrom": [[9.567, 5.524, 0.0], [-9.567, 5.524, 0.0], [0.0, 0.0, 46.385]], "sites_fractional": [["Ga", 0.0031, 0.4967, 0.6029], ["Ga", 0.1647, 0.8303, 0.6063], ["Ga", 0.0076, 0.0001, 0.6055], ["Ga", 0.1686, 0.333, 0.604], ["Ga", 0.3361, 0.6652, 0.6048], ["Ga", 0.34, 0.1708, 0.6046], ["Ga", 0.5094, 0.5011, 0.6071], ["Ga", 0.6701, 0.8308, 0.6031], ["Ga", 0.4998, 0.9952, 0.6054], ["Ga", 0.674, 0.3349, 0.6025], ["Ga", 0.8378, 0.6666, 0.6033], ["Ga", 0.8321, 0.1655, 0.6065], ["N", 0.1694, 0.6671, 0.5907], ["N", 0.3334, 0.9986, 0.5927], ["N", 0.1714, 0.168, 0.5909], ["N", 0.3397, 0.4986, 0.592], ["N", 0.5025, 0.8308, 0.5905], ["N", 0.5059, 0.3353, 0.5907], ["N", 0.6705, 0.6656, 0.5904], ["N", 0.8395, 0.0022, 0.5924], ["N", 0.6661, 0.1622, 0.5909], ["N", 0.8396, 0.5018, 0.5895], ["N", 0.0041, 0.835, 0.5905], ["N", 0.9992, 0.3274, 0.5909], ["Ga", 0.1672, 0.6673, 0.549], ["Ga", 0.3331, 0.9995, 0.5497], ["Ga", 0.1671, 0.1666, 0.549], ["Ga", 0.335, 0.5001, 0.5495], ["Ga", 0.5, 0.833, 0.5488], ["Ga", 0.5006, 0.3342, 0.5489], ["Ga", 0.6666, 0.6659, 0.5487], ["Ga", 0.8348, 0.001, 0.5496], ["Ga", 0.6665, 0.1655, 0.549], ["Ga", 0.8343, 0.5006, 0.5481], ["Ga", 0.001, 0.8339, 0.5488], ["Ga", 0.9993, 0.3319, 0.5488], ["N", 0.0, 0.5, 0.5351], ["N", 0.1667, 0.8333, 0.5351], ["N", 0.0, 0.0, 0.5351], ["N", 0.1667, 0.3333, 0.5351], ["N", 0.3333, 0.6667, 0.5351], ["N", 0.3333, 0.1667, 0.5351], ["N", 0.5, 0.5, 0.5351], ["N", 0.6667, 0.8333, 0.5351], ["N", 0.5, 0.0, 0.5351], ["N", 0.6667, 0.3333, 0.5351], ["N", 0.8333, 0.6667, 0.5351], ["N", 0.8333, 0.1667, 0.5351], ["Ga", 0.0, 0.5, 0.4929], ["Ga", 0.1667, 0.8333, 0.4929], ["Ga", 0.0, 0.0, 0.4929], ["Ga", 0.1667, 0.3333, 0.4929], ["Ga", 0.3333, 0.6667, 0.4929], ["Ga", 0.3333, 0.1667, 0.4929], ["Ga", 0.5, 0.5, 0.4929], ["Ga", 0.6667, 0.8333, 0.4929], ["Ga", 0.5, 0.0, 0.4929], ["Ga", 0.6667, 0.3333, 0.4929], ["Ga", 0.8333, 0.6667, 0.4929], ["Ga", 0.8333, 0.1667, 0.4929], ["N", 0.1667, 0.6667, 0.4791], ["N", 0.3333, 1.0, 0.4791], ["N", 0.1667, 0.1667, 0.4791], ["N", 0.3333, 0.5, 0.4791], ["N", 0.5, 0.8333, 0.4791], ["N", 0.5, 0.3333, 0.4791], ["N", 0.6667, 0.6667, 0.4791], ["N", 0.8333, 1.0, 0.4791], ["N", 0.6667, 0.1667, 0.4791], ["N", 0.8333, 0.5, 0.4791], ["N", 0.0, 0.8333, 0.4791], ["N", 1.0, 0.3333, 0.4791], ["Ga", 0.1667, 0.6667, 0.4369], ["Ga", 0.3333, 1.0, 0.4369], ["Ga", 0.1667, 0.1667, 0.4369], ["Ga", 0.3333, 0.5, 0.4369], ["Ga", 0.5, 0.8333, 0.4369], ["Ga", 0.5, 0.3333, 0.4369], ["Ga", 0.6667, 0.6667, 0.4369], ["Ga", 0.8333, 1.0, 0.4369], ["Ga", 0.6667, 0.1667, 0.4369], ["Ga", 0.8333, 0.5, 0.4369], ["Ga", 0.0, 0.8333, 0.4369], ["Ga", 1.0, 0.3333, 0.4369], ["N", 0.0, 0.5, 0.4231], ["N", 0.1667, 0.8333, 0.4231], ["N", 0.0, 0.0, 0.4231], ["N", 0.1667, 0.3333, 0.4231], ["N", 0.3333, 0.6667, 0.4231], ["N", 0.3333, 0.1667, 0.4231], ["N", 0.5, 0.5, 0.4231], ["N", 0.6667, 0.8333, 0.4231], ["N", 0.5, 0.0, 0.4231], ["N", 0.6667, 0.3333, 0.4231], ["N", 0.8333, 0.6667, 0.4231], ["N", 0.8333, 0.1667, 0.4231], ["Ga", 0.0, 0.5, 0.3809], ["Ga", 0.1667, 0.8333, 0.3809], ["Ga", 0.0, 0.0, 0.3809], ["Ga", 0.1667, 0.3333, 0.3809], ["Ga", 0.3333, 0.6667, 0.3809], ["Ga", 0.3333, 0.1667, 0.3809], ["Ga", 0.5, 0.5, 0.3809], ["Ga", 0.6667, 0.8333, 0.3809], ["Ga", 0.5, 0.0, 0.3809], ["Ga", 0.6667, 0.3333, 0.3809], ["Ga", 0.8333, 0.6667, 0.3809], ["Ga", 0.8333, 0.1667, 0.3809], ["N", 0.1667, 0.6667, 0.3671], ["N", 0.3333, 1.0, 0.3671], ["N", 0.1667, 0.1667, 0.3671], ["N", 0.3333, 0.5, 0.3671], ["N", 0.5, 0.8333, 0.3671], ["N", 0.5, 0.3333, 0.3671], ["N", 0.6667, 0.6667, 0.3671], ["N", 0.8333, 1.0, 0.3671], ["N", 0.6667, 0.1667, 0.3671], ["N", 0.8333, 0.5, 0.3671], ["N", 0.0, 0.8333, 0.3671], ["N", 1.0, 0.3333, 0.3671], ["H", 0.3333, 1.0, 0.3451], ["H", 0.1667, 0.1667, 0.3451], ["H", 0.3333, 0.5, 0.3451], ["H", 0.5, 0.8333, 0.3451], ["H", 0.6667, 0.6667, 0.3451], ["H", 0.6667, 0.1667, 0.3451], ["H", 0.8333, 0.5, 0.3451], ["H", 0.0, 0.8333, 0.3451], ["H", 1.0, 0.3333, 0.3451], ["Ga", 0.9989, 0.494, 0.0014], ["Ga", 0.1647, 0.8246, 0.9988], ["Ga", 0.9979, 0.9919, 0.0013], ["Ga", 0.1655, 0.3277, 0.0018], ["Ga", 0.3319, 0.6591, 0.9998], ["Ga", 0.3341, 0.163, 0.0005], ["Ga", 0.5004, 0.4983, 0.0006], ["Ga", 0.6658, 0.8267, 0.9992], ["Ga", 0.5002, 0.9904, 0.9973], ["Ga", 0.6642, 0.3269, 0.0011], ["Ga", 0.8327, 0.6626, 0.9995], ["Ga", 0.8305, 0.1626, 0.9987], ["N", 0.1664, 0.6602, 0.0144], ["N", 0.3337, 0.9944, 0.0118], ["N", 0.1664, 0.1608, 0.0141], ["N", 0.3323, 0.4943, 0.0143], ["N", 0.4987, 0.8256, 0.0136], ["N", 0.4989, 0.3298, 0.0141], ["N", 0.6677, 0.6631, 0.0142], ["N", 0.8313, 0.9965, 0.0132], ["N", 0.6622, 0.1588, 0.0135], ["N", 0.8314, 0.4948, 0.0137], ["N", 0.0012, 0.8272, 0.0142], ["N", 0.9969, 0.3261, 0.0142], ["Ga", 0.1671, 0.6662, 0.056], ["Ga", 0.3338, 0.9987, 0.0549], ["Ga", 0.1667, 0.1658, 0.0562], ["Ga", 0.3335, 0.5, 0.0561], ["Ga", 0.5001, 0.8326, 0.0554], ["Ga", 0.4999, 0.3331, 0.0561], ["Ga", 0.6673, 0.6668, 0.0559], ["Ga", 0.8326, 0.9997, 0.0555], ["Ga", 0.6658, 0.1648, 0.0555], ["Ga", 0.8331, 0.4999, 0.0559], ["Ga", 0.0005, 0.8323, 0.0559], ["Ga", 0.999, 0.3319, 0.0561], ["N", 0.0, 0.5, 0.0698], ["N", 0.1667, 0.8333, 0.0698], ["N", 0.0, 0.0, 0.0698], ["N", 0.1667, 0.3333, 0.0698], ["N", 0.3333, 0.6667, 0.0698], ["N", 0.3333, 0.1667, 0.0698], ["N", 0.5, 0.5, 0.0698], ["N", 0.6667, 0.8333, 0.0698], ["N", 0.5, 0.0, 0.0698], ["N", 0.6667, 0.3333, 0.0698], ["N", 0.8333, 0.6667, 0.0698], ["N", 0.8333, 0.1667, 0.0698], ["Ga", 0.0, 0.5, 0.112], ["Ga", 0.1667, 0.8333, 0.112], ["Ga", 0.0, 0.0, 0.112], ["Ga", 0.1667, 0.3333, 0.112], ["Ga", 0.3333, 0.6667, 0.112], ["Ga", 0.3333, 0.1667, 0.112], ["Ga", 0.5, 0.5, 0.112], ["Ga", 0.6667, 0.8333, 0.112], ["Ga", 0.5, 0.0, 0.112], ["Ga", 0.6667, 0.3333, 0.112], ["Ga", 0.8333, 0.6667, 0.112], ["Ga", 0.8333, 0.1667, 0.112], ["N", 0.1667, 0.6667, 0.1258], ["N", 0.3333, 1.0, 0.1258], ["N", 0.1667, 0.1667, 0.1258], ["N", 0.3333, 0.5, 0.1258], ["N", 0.5, 0.8333, 0.1258], ["N", 0.5, 0.3333, 0.1258], ["N", 0.6667, 0.6667, 0.1258], ["N", 0.8333, 1.0, 0.1258], ["N", 0.6667, 0.1667, 0.1258], ["N", 0.8333, 0.5, 0.1258], ["N", 0.0, 0.8333, 0.1258], ["N", 1.0, 0.3333, 0.1258], ["Ga", 0.1667, 0.6667, 0.168], ["Ga", 0.3333, 1.0, 0.168], ["Ga", 0.1667, 0.1667, 0.168], ["Ga", 0.3333, 0.5, 0.168], ["Ga", 0.5, 0.8333, 0.168], ["Ga", 0.5, 0.3333, 0.168], ["Ga", 0.6667, 0.6667, 0.168], ["Ga", 0.8333, 1.0, 0.168], ["Ga", 0.6667, 0.1667, 0.168], ["Ga", 0.8333, 0.5, 0.168], ["Ga", 0.0, 0.8333, 0.168], ["Ga", 1.0, 0.3333, 0.168], ["N", 0.0, 0.5, 0.1818], ["N", 0.1667, 0.8333, 0.1818], ["N", 0.0, 0.0, 0.1818], ["N", 0.1667, 0.3333, 0.1818], ["N", 0.3333, 0.6667, 0.1818], ["N", 0.3333, 0.1667, 0.1818], ["N", 0.5, 0.5, 0.1818], ["N", 0.6667, 0.8333, 0.1818], ["N", 0.5, 0.0, 0.1818], ["N", 0.6667, 0.3333, 0.1818], ["N", 0.8333, 0.6667, 0.1818], ["N", 0.8333, 0.1667, 0.1818], ["Ga", 0.0, 0.5, 0.224], ["Ga", 0.1667, 0.8333, 0.224], ["Ga", 0.0, 0.0, 0.224], ["Ga", 0.1667, 0.3333, 0.224], ["Ga", 0.3333, 0.6667, 0.224], ["Ga", 0.3333, 0.1667, 0.224], ["Ga", 0.5, 0.5, 0.224], ["Ga", 0.6667, 0.8333, 0.224], ["Ga", 0.5, 0.0, 0.224], ["Ga", 0.6667, 0.3333, 0.224], ["Ga", 0.8333, 0.6667, 0.224], ["Ga", 0.8333, 0.1667, 0.224], ["N", 0.1667, 0.6667, 0.2378], ["N", 0.3333, 1.0, 0.2378], ["N", 0.1667, 0.1667, 0.2378], ["N", 0.3333, 0.5, 0.2378], ["N", 0.5, 0.8333, 0.2378], ["N", 0.5, 0.3333, 0.2378], ["N", 0.6667, 0.6667, 0.2378], ["N", 0.8333, 1.0, 0.2378], ["N", 0.6667, 0.1667, 0.2378], ["N", 0.8333, 0.5, 0.2378], ["N", 0.0, 0.8333, 0.2378], ["N", 1.0, 0.3333, 0.2378], ["H", 0.3333, 1.0, 0.2598], ["H", 0.1667, 0.1667, 0.2598], ["H", 0.3333, 0.5, 0.2598], ["H", 0.5, 0.8333, 0.2598], ["H", 0.6667, 0.6667, 0.2598], ["H", 0.6667, 0.1667, 0.2598], ["H", 0.8333, 0.5, 0.2598], ["H", 0.0, 0.8333, 0.2598], ["H", 1.0, 0.3333, 0.2598], ["Ga", 0.7465, 0.7337, 0.8677], ["O", 0.3538, 0.3478, 0.7999], ["O", 0.3238, 0.6345, 0.9596], ["O", 0.1196, 0.609, 0.6873], ["Mg", 0.5121, 0.2327, 0.7229], ["Ga", 0.1778, 0.5002, 0.6631], ["O", 0.81, 0.7418, 0.7518], ["O", 0.7959, 0.3216, 0.8481], ["Ga", 0.7591, 0.4615, 0.8358], ["O", 0.8543, 0.6789, 0.9603], ["Ga", 0.3806, 0.9863, 0.8779], ["O", 0.9887, 0.1795, 0.8221], ["Ga", 0.999, 0.6494, 0.9398], ["O", 0.0628, 0.3551, 0.9087], ["O", 0.0862, 0.0101, 0.7622], ["O", 0.1732, 0.6302, 0.9173], ["O", 0.3135, 0.8163, 0.8171], ["O", 0.8591, 0.832, 0.6894], ["O", 0.6175, 0.6601, 0.6991], ["O", 0.0242, 0.8059, 0.8053], ["Ga", 0.988, 0.631, 0.6603], ["Ga", 0.5027, 0.3436, 0.9459], ["Ga", 0.435, 0.3718, 0.7648], ["Ga", 0.1445, 0.942, 0.9055], ["Mg", 0.8718, 0.6906, 0.716], ["O", 0.8506, 0.5372, 0.6886], ["O", 0.5583, 0.5138, 0.6462], ["O", 0.6104, 0.588, 0.789], ["O", 0.6439, 0.3155, 0.9607], ["O", 0.572, 0.8361, 0.7526], ["O", 0.5085, 0.4991, 0.9609], ["O", 0.8018, 0.1636, 0.9592], ["O", 0.4063, 0.5022, 0.7439], ["O", 0.2339, 0.8584, 0.7603], ["O", 0.3588, 0.214, 0.6441], ["Ga", 0.7384, 0.553, 0.7699], ["O", 0.678, 0.8467, 0.8541], ["O", 0.3529, 0.5059, 0.9068], ["Ga", 0.668, 0.9791, 0.9362], ["O", 0.6718, 0.8161, 0.9594], ["Ga", 0.0871, 0.9248, 0.8378], ["O", 0.6586, 0.0493, 0.8015], ["O", 0.1457, 0.8069, 0.6468], ["O", 0.3337, 0.1976, 0.7466], ["O", 0.5514, 0.0977, 0.7439], ["O", 0.6015, 0.3716, 0.7574], ["Ga", 0.4845, 0.9756, 0.8174], ["O", 0.6768, 0.8279, 0.6432], ["O", 0.1058, 0.5786, 0.8009], ["Mg", 0.3169, 0.8104, 0.665], ["O", 0.1445, 0.102, 0.6952], ["Ga", 0.4944, 0.5101, 0.8213], ["O", 0.1301, 0.4456, 0.8498], ["O", 0.5939, 0.2195, 0.6867], ["O", 0.9933, 0.4792, 0.9613], ["O", 0.0007, 0.4801, 0.6426], ["O", 0.8567, 0.296, 0.7662], ["Ga", 0.1577, 0.1591, 0.9472], ["O", 0.5425, 0.584, 0.8594], ["O", 0.1593, 0.3307, 0.6446], ["Mg", 0.7318, 0.8516, 0.7189], ["O", 0.8161, 0.9109, 0.8002], ["Ga", 0.8447, 0.0013, 0.8377], ["O", 0.5744, 0.39, 0.829], ["O", 0.1938, 0.9183, 0.8672], ["O", 0.6551, 0.9573, 0.6981], ["Mg", 0.2175, 0.4666, 0.7328], ["O", 0.833, 0.0319, 0.7438], ["Ga", 0.1436, 0.4683, 0.9426], ["Ga", 0.8464, 0.832, 0.9377], ["Ga", 0.1514, 0.1428, 0.7342], ["O", 0.3268, 0.6795, 0.8648], ["Ga", 0.0435, 0.9186, 0.6783], ["O", 0.8015, 0.5937, 0.8645], ["O", 0.1557, 0.3177, 0.9614], ["O", 0.0751, 0.8116, 0.7059], ["Ga", 0.2596, 0.6168, 0.8274], ["Mg", 0.5005, 0.6478, 0.9366], ["O", 0.2752, 0.4758, 0.6933], ["Ga", 0.5271, 0.9454, 0.7255], ["Ga", 0.204, 0.5204, 0.8883], ["O", 0.3158, 0.9442, 0.9146], ["O", 0.547, 0.3914, 0.9071], ["O", 0.4979, 0.9469, 0.9584], ["O", 0.3613, 0.8371, 0.7067], ["Mg", 0.1882, 0.2466, 0.8237], ["O", 0.1136, 0.5625, 0.7415], ["O", 0.4607, 0.1208, 0.8036], ["Mg", 0.2773, 0.0515, 0.7774], ["Ga", 0.649, 0.9673, 0.6597], ["Ga", 0.907, 0.2168, 0.7364], ["O", 0.8577, 0.6851, 0.6428], ["O", 0.9852, 0.7891, 0.9159], ["Ga", 0.4165, 0.215, 0.8347], ["Ga", 0.7637, 0.2763, 0.6701], ["Ga", 0.5373, 0.3319, 0.6632], ["O", 0.4893, 0.9575, 0.6446], ["O", 0.0949, 0.2719, 0.739], ["Ga", 0.198, 0.2003, 0.6607], ["O", 0.012, 0.9933, 0.9618], ["O", 0.929, 0.9049, 0.8553], ["Ga", 0.7369, 0.5354, 0.9032], ["Ga", 0.6761, 0.1623, 0.8721], ["O", 0.2187, 0.0833, 0.8193], ["O", 0.6855, 0.155, 0.9114], ["Ga", 0.3283, 0.8017, 0.9378], ["O", 0.323, 0.2964, 0.8566], ["Mg", 0.9656, 0.146, 0.9017], ["O", 0.7911, 0.1472, 0.647], ["O", 0.8413, 0.1321, 0.8669], ["Ga", 0.7826, 0.3023, 0.9384], ["O", 0.3162, 0.6541, 0.6439], ["O", 0.6934, 0.3524, 0.6416], ["O", 0.1673, 0.7865, 0.96], ["O", 0.5092, 0.8185, 0.913], ["O", 0.8499, 0.4788, 0.9191], ["Ga", 0.4492, 0.5059, 0.7023], ["Ga", 0.4287, 0.4283, 0.8832], ["O", 0.8232, 0.9748, 0.919], ["Ga", 0.193, 0.7626, 0.7251], ["O", 0.888, 0.5565, 0.7454], ["Ga", 0.9325, 0.8703, 0.7782], ["Ga", 0.9526, 0.2966, 0.8447], ["O", 0.8925, 0.3089, 0.7026], ["Ga", 0.9601, 0.496, 0.7129], ["Mg", 0.4969, 0.659, 0.7717], ["O", 0.3342, 0.1915, 0.9596], ["O", 0.4976, 0.1684, 0.8664], ["Mg", 0.6449, 0.214, 0.7772], ["Ga", 0.1604, 0.7623, 0.793], ["Ga", 0.961, 0.4842, 0.7742], ["Ga", 0.7206, 0.9677, 0.7758], ["O", 0.3982, 0.6087, 0.8084], ["O", 0.135, 0.1063, 0.9091], ["O", 0.8266, 0.5004, 0.7987], ["O", 0.0621, 0.0234, 0.6443], ["O", 0.457, 0.3483, 0.6971], ["O", 0.7116, 0.6898, 0.9082], ["Ga", 0.7087, 0.6932, 0.6629], ["O", 0.521, 0.9633, 0.8586], ["Ga", 0.5129, 0.7914, 0.8736]]}, "structure_after_r2scan": {"lattice_angstrom": [[9.567, 5.524, 0.0], [-9.567, 5.524, 0.0], [0.0, 0.0, 46.385]], "sites_fractional": [["Ga", 0.0013, 0.4997, 0.6031], ["Ga", 0.1639, 0.8322, 0.6058], ["Ga", 0.0071, 0.0029, 0.606], ["Ga", 0.1674, 0.3363, 0.6041], ["Ga", 0.3347, 0.668, 0.605], ["Ga", 0.3386, 0.1737, 0.6048], ["Ga", 0.5082, 0.504, 0.6069], ["Ga", 0.6684, 0.8339, 0.6033], ["Ga", 0.4978, 0.9979, 0.6054], ["Ga", 0.6727, 0.3377, 0.6029], ["Ga", 0.8361, 0.6707, 0.6034], ["Ga", 0.8307, 0.1681, 0.6068], ["N", 0.1682, 0.6684, 0.5904], ["N", 0.3324, 0.0019, 0.5926], ["N", 0.1704, 0.1708, 0.5912], ["N", 0.3387, 0.5015, 0.5921], ["N", 0.5011, 0.8336, 0.5906], ["N", 0.5049, 0.3379, 0.5908], ["N", 0.669, 0.6689, 0.5904], ["N", 0.8388, 0.0048, 0.5927], ["N", 0.6653, 0.1651, 0.5912], ["N", 0.838, 0.5051, 0.5898], ["N", 0.0032, 0.8382, 0.5905], ["N", 0.9976, 0.3303, 0.5911], ["Ga", 0.1671, 0.6674, 0.5489], ["Ga", 0.3331, 0.0001, 0.5496], ["Ga", 0.1671, 0.1671, 0.5491], ["Ga", 0.3348, 0.5006, 0.5495], ["Ga", 0.4997, 0.8331, 0.5489], ["Ga", 0.5005, 0.3344, 0.549], ["Ga", 0.6665, 0.6664, 0.5487], ["Ga", 0.8349, 0.0014, 0.5497], ["Ga", 0.6664, 0.1659, 0.5491], ["Ga", 0.8342, 0.501, 0.5483], ["Ga", 0.0009, 0.8343, 0.5489], ["Ga", 0.9992, 0.3323, 0.5489], ["N", 0.0, 0.5, 0.5351], ["N", 0.1667, 0.8333, 0.5351], ["N", 0.0, 0.0, 0.5351], ["N", 0.1667, 0.3333, 0.5351], ["N", 0.3333, 0.6667, 0.5351], ["N", 0.3333, 0.1667, 0.5351], ["N", 0.5, 0.5, 0.5351], ["N", 0.6667, 0.8333, 0.5351], ["N", 0.5, 0.0, 0.5351], ["N", 0.6667, 0.3333, 0.5351], ["N", 0.8333, 0.6667, 0.5351], ["N", 0.8333, 0.1667, 0.5351], ["Ga", 0.0, 0.5, 0.4929], ["Ga", 0.1667, 0.8333, 0.4929], ["Ga", 0.0, 0.0, 0.4929], ["Ga", 0.1667, 0.3333, 0.4929], ["Ga", 0.3333, 0.6667, 0.4929], ["Ga", 0.3333, 0.1667, 0.4929], ["Ga", 0.5, 0.5, 0.4929], ["Ga", 0.6667, 0.8333, 0.4929], ["Ga", 0.5, 0.0, 0.4929], ["Ga", 0.6667, 0.3333, 0.4929], ["Ga", 0.8333, 0.6667, 0.4929], ["Ga", 0.8333, 0.1667, 0.4929], ["N", 0.1667, 0.6667, 0.4791], ["N", 0.3333, 1.0, 0.4791], ["N", 0.1667, 0.1667, 0.4791], ["N", 0.3333, 0.5, 0.4791], ["N", 0.5, 0.8333, 0.4791], ["N", 0.5, 0.3333, 0.4791], ["N", 0.6667, 0.6667, 0.4791], ["N", 0.8333, 1.0, 0.4791], ["N", 0.6667, 0.1667, 0.4791], ["N", 0.8333, 0.5, 0.4791], ["N", 0.0, 0.8333, 0.4791], ["N", 1.0, 0.3333, 0.4791], ["Ga", 0.1667, 0.6667, 0.4369], ["Ga", 0.3333, 1.0, 0.4369], ["Ga", 0.1667, 0.1667, 0.4369], ["Ga", 0.3333, 0.5, 0.4369], ["Ga", 0.5, 0.8333, 0.4369], ["Ga", 0.5, 0.3333, 0.4369], ["Ga", 0.6667, 0.6667, 0.4369], ["Ga", 0.8333, 1.0, 0.4369], ["Ga", 0.6667, 0.1667, 0.4369], ["Ga", 0.8333, 0.5, 0.4369], ["Ga", 0.0, 0.8333, 0.4369], ["Ga", 1.0, 0.3333, 0.4369], ["N", 0.0, 0.5, 0.4231], ["N", 0.1667, 0.8333, 0.4231], ["N", 0.0, 0.0, 0.4231], ["N", 0.1667, 0.3333, 0.4231], ["N", 0.3333, 0.6667, 0.4231], ["N", 0.3333, 0.1667, 0.4231], ["N", 0.5, 0.5, 0.4231], ["N", 0.6667, 0.8333, 0.4231], ["N", 0.5, 0.0, 0.4231], ["N", 0.6667, 0.3333, 0.4231], ["N", 0.8333, 0.6667, 0.4231], ["N", 0.8333, 0.1667, 0.4231], ["Ga", 0.0, 0.5, 0.3809], ["Ga", 0.1667, 0.8333, 0.3809], ["Ga", 0.0, 0.0, 0.3809], ["Ga", 0.1667, 0.3333, 0.3809], ["Ga", 0.3333, 0.6667, 0.3809], ["Ga", 0.3333, 0.1667, 0.3809], ["Ga", 0.5, 0.5, 0.3809], ["Ga", 0.6667, 0.8333, 0.3809], ["Ga", 0.5, 0.0, 0.3809], ["Ga", 0.6667, 0.3333, 0.3809], ["Ga", 0.8333, 0.6667, 0.3809], ["Ga", 0.8333, 0.1667, 0.3809], ["N", 0.1667, 0.6667, 0.3671], ["N", 0.3333, 1.0, 0.3671], ["N", 0.1667, 0.1667, 0.3671], ["N", 0.3333, 0.5, 0.3671], ["N", 0.5, 0.8333, 0.3671], ["N", 0.5, 0.3333, 0.3671], ["N", 0.6667, 0.6667, 0.3671], ["N", 0.8333, 1.0, 0.3671], ["N", 0.6667, 0.1667, 0.3671], ["N", 0.8333, 0.5, 0.3671], ["N", 0.0, 0.8333, 0.3671], ["N", 1.0, 0.3333, 0.3671], ["H", 0.3333, 1.0, 0.3451], ["H", 0.1667, 0.1667, 0.3451], ["H", 0.3333, 0.5, 0.3451], ["H", 0.5, 0.8333, 0.3451], ["H", 0.6667, 0.6667, 0.3451], ["H", 0.6667, 0.1667, 0.3451], ["H", 0.8333, 0.5, 0.3451], ["H", 0.0, 0.8333, 0.3451], ["H", 1.0, 0.3333, 0.3451], ["Ga", 0.9971, 0.4968, 0.0014], ["Ga", 0.1635, 0.8278, 0.9992], ["Ga", 0.9969, 0.9951, 0.0014], ["Ga", 0.1644, 0.3315, 0.0018], ["Ga", 0.3307, 0.6626, 0.9999], ["Ga", 0.3327, 0.1663, 0.0003], ["Ga", 0.4995, 0.5019, 0.0006], ["Ga", 0.6649, 0.8302, 0.9995], ["Ga", 0.4986, 0.9939, 0.9977], ["Ga", 0.6625, 0.3298, 0.0011], ["Ga", 0.8318, 0.6659, 0.9995], ["Ga", 0.8292, 0.1659, 0.9986], ["N", 0.165, 0.6628, 0.0143], ["N", 0.3325, 0.9978, 0.0119], ["N", 0.1656, 0.1643, 0.014], ["N", 0.3314, 0.4976, 0.0143], ["N", 0.4977, 0.8288, 0.0136], ["N", 0.4976, 0.3328, 0.014], ["N", 0.667, 0.6662, 0.0142], ["N", 0.8307, 1.0, 0.0132], ["N", 0.6612, 0.1621, 0.0135], ["N", 0.8301, 0.4976, 0.0136], ["N", 0.0003, 0.8306, 0.0143], ["N", 0.9958, 0.3291, 0.0141], ["Ga", 0.1669, 0.6665, 0.056], ["Ga", 0.3336, 0.9994, 0.055], ["Ga", 0.1667, 0.1663, 0.0562], ["Ga", 0.3335, 0.5004, 0.0562], ["Ga", 0.4999, 0.8329, 0.0555], ["Ga", 0.4998, 0.3335, 0.0561], ["Ga", 0.6672, 0.6671, 0.0559], ["Ga", 0.8325, 0.0002, 0.0555], ["Ga", 0.6657, 0.1654, 0.0555], ["Ga", 0.8329, 0.5002, 0.0559], ["Ga", 0.0003, 0.8326, 0.056], ["Ga", 0.9988, 0.3324, 0.0561], ["N", 0.0, 0.5, 0.0698], ["N", 0.1667, 0.8333, 0.0698], ["N", 0.0, 0.0, 0.0698], ["N", 0.1667, 0.3333, 0.0698], ["N", 0.3333, 0.6667, 0.0698], ["N", 0.3333, 0.1667, 0.0698], ["N", 0.5, 0.5, 0.0698], ["N", 0.6667, 0.8333, 0.0698], ["N", 0.5, 0.0, 0.0698], ["N", 0.6667, 0.3333, 0.0698], ["N", 0.8333, 0.6667, 0.0698], ["N", 0.8333, 0.1667, 0.0698], ["Ga", 0.0, 0.5, 0.112], ["Ga", 0.1667, 0.8333, 0.112], ["Ga", 0.0, 0.0, 0.112], ["Ga", 0.1667, 0.3333, 0.112], ["Ga", 0.3333, 0.6667, 0.112], ["Ga", 0.3333, 0.1667, 0.112], ["Ga", 0.5, 0.5, 0.112], ["Ga", 0.6667, 0.8333, 0.112], ["Ga", 0.5, 0.0, 0.112], ["Ga", 0.6667, 0.3333, 0.112], ["Ga", 0.8333, 0.6667, 0.112], ["Ga", 0.8333, 0.1667, 0.112], ["N", 0.1667, 0.6667, 0.1258], ["N", 0.3333, 1.0, 0.1258], ["N", 0.1667, 0.1667, 0.1258], ["N", 0.3333, 0.5, 0.1258], ["N", 0.5, 0.8333, 0.1258], ["N", 0.5, 0.3333, 0.1258], ["N", 0.6667, 0.6667, 0.1258], ["N", 0.8333, 1.0, 0.1258], ["N", 0.6667, 0.1667, 0.1258], ["N", 0.8333, 0.5, 0.1258], ["N", 0.0, 0.8333, 0.1258], ["N", 1.0, 0.3333, 0.1258], ["Ga", 0.1667, 0.6667, 0.168], ["Ga", 0.3333, 1.0, 0.168], ["Ga", 0.1667, 0.1667, 0.168], ["Ga", 0.3333, 0.5, 0.168], ["Ga", 0.5, 0.8333, 0.168], ["Ga", 0.5, 0.3333, 0.168], ["Ga", 0.6667, 0.6667, 0.168], ["Ga", 0.8333, 1.0, 0.168], ["Ga", 0.6667, 0.1667, 0.168], ["Ga", 0.8333, 0.5, 0.168], ["Ga", 0.0, 0.8333, 0.168], ["Ga", 1.0, 0.3333, 0.168], ["N", 0.0, 0.5, 0.1818], ["N", 0.1667, 0.8333, 0.1818], ["N", 0.0, 0.0, 0.1818], ["N", 0.1667, 0.3333, 0.1818], ["N", 0.3333, 0.6667, 0.1818], ["N", 0.3333, 0.1667, 0.1818], ["N", 0.5, 0.5, 0.1818], ["N", 0.6667, 0.8333, 0.1818], ["N", 0.5, 0.0, 0.1818], ["N", 0.6667, 0.3333, 0.1818], ["N", 0.8333, 0.6667, 0.1818], ["N", 0.8333, 0.1667, 0.1818], ["Ga", 0.0, 0.5, 0.224], ["Ga", 0.1667, 0.8333, 0.224], ["Ga", 0.0, 0.0, 0.224], ["Ga", 0.1667, 0.3333, 0.224], ["Ga", 0.3333, 0.6667, 0.224], ["Ga", 0.3333, 0.1667, 0.224], ["Ga", 0.5, 0.5, 0.224], ["Ga", 0.6667, 0.8333, 0.224], ["Ga", 0.5, 0.0, 0.224], ["Ga", 0.6667, 0.3333, 0.224], ["Ga", 0.8333, 0.6667, 0.224], ["Ga", 0.8333, 0.1667, 0.224], ["N", 0.1667, 0.6667, 0.2378], ["N", 0.3333, 1.0, 0.2378], ["N", 0.1667, 0.1667, 0.2378], ["N", 0.3333, 0.5, 0.2378], ["N", 0.5, 0.8333, 0.2378], ["N", 0.5, 0.3333, 0.2378], ["N", 0.6667, 0.6667, 0.2378], ["N", 0.8333, 1.0, 0.2378], ["N", 0.6667, 0.1667, 0.2378], ["N", 0.8333, 0.5, 0.2378], ["N", 0.0, 0.8333, 0.2378], ["N", 1.0, 0.3333, 0.2378], ["H", 0.3333, 1.0, 0.2598], ["H", 0.1667, 0.1667, 0.2598], ["H", 0.3333, 0.5, 0.2598], ["H", 0.5, 0.8333, 0.2598], ["H", 0.6667, 0.6667, 0.2598], ["H", 0.6667, 0.1667, 0.2598], ["H", 0.8333, 0.5, 0.2598], ["H", 0.0, 0.8333, 0.2598], ["H", 1.0, 0.3333, 0.2598], ["Ga", 0.7433, 0.75, 0.8685], ["O", 0.3474, 0.3649, 0.8005], ["O", 0.3206, 0.6416, 0.9597], ["O", 0.1146, 0.6183, 0.6873], ["Mg", 0.5052, 0.2465, 0.7234], ["Ga", 0.1708, 0.507, 0.6631], ["O", 0.8035, 0.7584, 0.7521], ["O", 0.7881, 0.3351, 0.8483], ["Ga", 0.752, 0.4756, 0.8361], ["O", 0.853, 0.6866, 0.9604], ["Ga", 0.3751, 0.9987, 0.8779], ["O", 0.9829, 0.1953, 0.8227], ["Ga", 0.9969, 0.659, 0.9394], ["O", 0.0587, 0.3662, 0.9087], ["O", 0.0794, 0.0269, 0.7626], ["O", 0.1676, 0.6417, 0.9178], ["O", 0.3064, 0.8339, 0.8178], ["O", 0.8507, 0.8438, 0.6901], ["O", 0.6101, 0.6683, 0.6991], ["O", 0.018, 0.8239, 0.8056], ["Ga", 0.9852, 0.6411, 0.6601], ["Ga", 0.5009, 0.3508, 0.9457], ["Ga", 0.4301, 0.3891, 0.7655], ["Ga", 0.1406, 0.9525, 0.9057], ["Mg", 0.8688, 0.7063, 0.7166], ["O", 0.8482, 0.5552, 0.6889], ["O", 0.5566, 0.5197, 0.6461], ["O", 0.6004, 0.6006, 0.7887], ["O", 0.643, 0.3247, 0.9607], ["O", 0.5635, 0.8502, 0.753], ["O", 0.5052, 0.5055, 0.9609], ["O", 0.7986, 0.1709, 0.9592], ["O", 0.3992, 0.5169, 0.744], ["O", 0.2283, 0.8756, 0.761], ["O", 0.3566, 0.2207, 0.6443], ["Ga", 0.7318, 0.5688, 0.7701], ["O", 0.6742, 0.8622, 0.8549], ["O", 0.3464, 0.5192, 0.9072], ["Ga", 0.6647, 0.9886, 0.9363], ["O", 0.6701, 0.8241, 0.9597], ["Ga", 0.0823, 0.9414, 0.8383], ["O", 0.6519, 0.0655, 0.8018], ["O", 0.1443, 0.8095, 0.6457], ["O", 0.3276, 0.2147, 0.7473], ["O", 0.545, 0.112, 0.7443], ["O", 0.5955, 0.3869, 0.7578], ["Ga", 0.4782, 0.9926, 0.8178], ["O", 0.6716, 0.8328, 0.6434], ["O", 0.0993, 0.596, 0.8013], ["Mg", 0.3114, 0.8156, 0.6653], ["O", 0.1374, 0.1189, 0.6962], ["Ga", 0.4878, 0.5271, 0.8219], ["O", 0.1214, 0.4627, 0.8503], ["O", 0.5895, 0.2303, 0.6876], ["O", 0.9891, 0.4835, 0.9611], ["O", 0.9963, 0.4866, 0.6429], ["O", 0.8507, 0.313, 0.767], ["Ga", 0.1554, 0.1668, 0.9472], ["O", 0.5361, 0.6006, 0.8601], ["O", 0.1571, 0.3382, 0.6447], ["Mg", 0.7224, 0.8608, 0.7196], ["O", 0.8081, 0.9262, 0.8006], ["Ga", 0.8388, 0.0163, 0.8381], ["O", 0.5675, 0.4066, 0.8299], ["O", 0.1885, 0.9309, 0.8672], ["O", 0.6473, 0.9665, 0.6984], ["Mg", 0.2108, 0.4831, 0.733], ["O", 0.8242, 0.0468, 0.7442], ["Ga", 0.1427, 0.477, 0.9426], ["Ga", 0.8437, 0.8419, 0.9378], ["Ga", 0.1456, 0.1615, 0.7351], ["O", 0.3209, 0.6951, 0.8654], ["Ga", 0.0348, 0.9353, 0.6801], ["O", 0.7957, 0.6083, 0.8647], ["O", 0.1534, 0.3247, 0.9614], ["O", 0.0716, 0.8274, 0.7062], ["Ga", 0.2523, 0.6341, 0.828], ["Mg", 0.4984, 0.6574, 0.9367], ["O", 0.267, 0.4843, 0.6936], ["Ga", 0.5215, 0.9604, 0.7256], ["Ga", 0.1975, 0.5342, 0.8884], ["O", 0.3117, 0.9543, 0.9146], ["O", 0.5426, 0.4039, 0.9071], ["O", 0.4945, 0.9548, 0.9586], ["O", 0.355, 0.85, 0.7072], ["Mg", 0.1823, 0.2634, 0.8243], ["O", 0.1092, 0.5812, 0.742], ["O", 0.4547, 0.1378, 0.804], ["Mg", 0.2708, 0.0682, 0.778], ["Ga", 0.6441, 0.9719, 0.6599], ["Ga", 0.8998, 0.232, 0.7374], ["O", 0.8538, 0.6944, 0.6428], ["O", 0.9817, 0.7995, 0.9159], ["Ga", 0.41, 0.2311, 0.8352], ["Ga", 0.7569, 0.2795, 0.6706], ["Ga", 0.5342, 0.3411, 0.6635], ["O", 0.485, 0.9622, 0.6447], ["O", 0.0878, 0.2892, 0.7402], ["Ga", 0.198, 0.2107, 0.6611], ["O", 0.0093, 0.0001, 0.9618], ["O", 0.9247, 0.9214, 0.8559], ["Ga", 0.7331, 0.5471, 0.9033], ["Ga", 0.67, 0.1752, 0.8725], ["O", 0.2131, 0.1003, 0.8199], ["O", 0.6818, 0.168, 0.9117], ["Ga", 0.3254, 0.8119, 0.9378], ["O", 0.3166, 0.3125, 0.8572], ["Mg", 0.9612, 0.1573, 0.9021], ["O", 0.7866, 0.1519, 0.6474], ["O", 0.8361, 0.1467, 0.8674], ["Ga", 0.7839, 0.314, 0.9385], ["O", 0.3121, 0.6594, 0.6441], ["O", 0.69, 0.3569, 0.642], ["O", 0.1643, 0.7942, 0.9602], ["O", 0.505, 0.8291, 0.9134], ["O", 0.8465, 0.4902, 0.9188], ["Ga", 0.4411, 0.5149, 0.7026], ["Ga", 0.4241, 0.4435, 0.8837], ["O", 0.8197, 0.985, 0.9191], ["Ga", 0.1882, 0.7792, 0.726], ["O", 0.882, 0.5727, 0.7457], ["Ga", 0.9254, 0.8873, 0.7785], ["Ga", 0.9454, 0.3112, 0.8453], ["O", 0.8853, 0.3221, 0.7034], ["Ga", 0.9548, 0.5107, 0.713], ["Mg", 0.4868, 0.6731, 0.7722], ["O", 0.3322, 0.1987, 0.9596], ["O", 0.4908, 0.1815, 0.8666], ["Mg", 0.638, 0.2296, 0.7775], ["Ga", 0.154, 0.7797, 0.7937], ["Ga", 0.9543, 0.5015, 0.7746], ["Ga", 0.7118, 0.982, 0.7762], ["O", 0.3923, 0.627, 0.8093], ["O", 0.1308, 0.1165, 0.9091], ["O", 0.8201, 0.518, 0.7992], ["O", 0.061, 0.032, 0.6451], ["O", 0.4486, 0.3571, 0.6968], ["O", 0.7072, 0.7009, 0.9087], ["Ga", 0.7039, 0.6997, 0.6633], ["O", 0.5165, 0.9773, 0.8588], ["Ga", 0.5075, 0.8037, 0.8738]]}, "definitions": "The barrier for holes is the channel's valence edge less the insulator's, and that for electrons is the insulator's conduction edge less the channel's. By our own rule, the glass's valence edge passes over one filled level for every 20 anions, which in oxides usually puts it 0.2 to 0.7 eV under the highest, and with nitrogen can put it further. Its conduction edge passes over up to as many empty levels that are spread over fewer than ten atoms.", "run_times": ["r²SCAN and HSE06 on the channel's crystal (4 atoms): 11 s on 16 vCPUs (Intel Xeon).", "melt, quench and vibrations of the glass with PET-MAD, 6 runs (120 atoms): 1,311 to 3,586 s each on 4 vCPUs (AMD EPYC, Intel Xeon).", "r²SCAN relaxation of the glass in the DFT code, 6 runs (120 atoms): 123 to 498 s each on 16 vCPUs (AMD EPYC, Intel Xeon).", "levels of the glass in the DFT code, once with HSE06 and twice with dielectric-dependent PBE0, 6 runs (120 atoms): 364 to 600 s each on 16 vCPUs (AMD EPYC).", "melt and quench of the insulator on the channel with PET-MAD, 10 runs (309 atoms): 1,534 to 2,349 s each on 16 vCPUs (AMD EPYC).", "r²SCAN relaxation of the stack in the DFT code, 10 runs (399 atoms): 363 to 916 s each on 16 vCPUs (Intel Xeon)."]}